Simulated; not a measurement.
{"series": "Ions by the loss of Br from RuCl₃₋ₙBrₙ, in the gas", "what_changes": "the number of Cl ligands that Br replaces, n", "about": "These values are gathered from the members' own records, and the series may have further members that aren't given here. A pair of members is compared in the methods that have both. The methods disagree on it if two put it in opposite orders, each by more than any stated margin, and it's otherwise too close to tell if one is within that margin. Signs are counted likewise. A percentage is null where the mean size is within the margin. Agreement between methods doesn't show that they're right.", "quantities": [{"quantity": "the threshold at 0 K of dissociative attachment, with the electron on what is lost, in eV", "methods_and_checks": ["A threshold is the least energy that an electron has to bring for the parts at rest, with no barrier or resonance calculated, and a negative one means that the step gives out energy. Single points in PySCF, in a triple-zeta basis with diffuse functions (quadruple zeta for CCSD(T)), on ωB97X-D3(BJ) structures, with a shared spin–orbit shift and, unless the value is vertical, zero-point energy. A member may never have been made. Each ion has the lowest form that any start reached. Other isomers weren't searched for, and may lie lower. Thresholds of attachment aren't checked against measurements."], "members": [{"member": "e⁻ + RuCl2Br → RuCl2 + Br⁻", "ωB97M-V": -1.49, "PBE0-D3(BJ)": -1.27, "r²SCAN-D4": -0.99, "B2GP-PLYP-D3(BJ)": -1.23, "CCSD(T)": -1.38}, {"member": "e⁻ + RuClBr2 → RuClBr + Br⁻", "ωB97M-V": -1.48, "PBE0-D3(BJ)": -1.25, "r²SCAN-D4": -0.96, "B2GP-PLYP-D3(BJ)": -1.18, "CCSD(T)": -1.35}, {"member": "e⁻ + RuBr3 → RuBr2 + Br⁻", "ωB97M-V": -1.46, "PBE0-D3(BJ)": -1.22, "r²SCAN-D4": -0.94, "B2GP-PLYP-D3(BJ)": -1.13, "CCSD(T)": -1.31}], "agreement": {"margin": 0.05, "all methods": {"on_each_member's_sign": {"agree": 3, "disagree": 0}, "on_each_pair's_order": {"agree": 0, "disagree": 0, "too_close_to_tell": 3}}, "PBE0-D3(BJ) against ωB97M-V": {"on_each_member's_sign": {"agree": 3, "disagree": 0}, "on_each_pair's_order": {"agree": 0, "disagree": 0, "too_close_to_tell": 3}, "mean_difference": 0.23, "mean_absolute_difference_as_percent_of_the_mean_size": 15.6, "mean_absolute_difference_in_changes_between_members_as_percent_of_their_mean_size": null}, "r²SCAN-D4 against ωB97M-V": {"on_each_member's_sign": {"agree": 3, "disagree": 0}, "on_each_pair's_order": {"agree": 0, "disagree": 0, "too_close_to_tell": 3}, "mean_difference": 0.513, "mean_absolute_difference_as_percent_of_the_mean_size": 34.8, "mean_absolute_difference_in_changes_between_members_as_percent_of_their_mean_size": null}, "B2GP-PLYP-D3(BJ) against ωB97M-V": {"on_each_member's_sign": {"agree": 3, "disagree": 0}, "on_each_pair's_order": {"agree": 0, "disagree": 0, "too_close_to_tell": 3}, "mean_difference": 0.297, "mean_absolute_difference_as_percent_of_the_mean_size": 20.1, "mean_absolute_difference_in_changes_between_members_as_percent_of_their_mean_size": null}, "CCSD(T) against ωB97M-V": {"on_each_member's_sign": {"agree": 3, "disagree": 0}, "on_each_pair's_order": {"agree": 0, "disagree": 0, "too_close_to_tell": 3}, "mean_difference": 0.13, "mean_absolute_difference_as_percent_of_the_mean_size": 8.8, "mean_absolute_difference_in_changes_between_members_as_percent_of_their_mean_size": null}}}, {"quantity": "the threshold at 0 K of dissociative ionisation, in eV", "methods_and_checks": ["A threshold is the least energy that an electron has to bring for the parts at rest, with no barrier or resonance calculated, and a negative one means that the step gives out energy. Single points in PySCF, in a triple-zeta basis with diffuse functions (quadruple zeta for CCSD(T)), on ωB97X-D3(BJ) structures, with a shared spin–orbit shift and, unless the value is vertical, zero-point energy. A member may never have been made. Each ion has the lowest form that any start reached. Other isomers weren't searched for, and may lie lower. The check that follows covers only the members that are marked as within it. On 16 measured thresholds of dissociative ionisation (of halomethanes, three hydrides and three carbonyls), ωB97M-V is off by a mean of 0.25 eV (2.1%), which passes the limit of 3% that was set beforehand, as do its trends."], "members": [{"member": "e⁻ + RuCl2Br → RuCl2⁺ + Br + 2 e⁻", "ωB97M-V": 11.52, "PBE0-D3(BJ)": 11.64, "r²SCAN-D4": 11.77, "B2GP-PLYP-D3(BJ)": 11.65, "CCSD(T)": 11.66}, {"member": "e⁻ + RuClBr2 → RuClBr⁺ + Br + 2 e⁻", "ωB97M-V": 11.34, "PBE0-D3(BJ)": 11.46, "r²SCAN-D4": 11.59, "B2GP-PLYP-D3(BJ)": 11.47, "CCSD(T)": 11.47}, {"member": "e⁻ + RuBr3 → RuBr2⁺ + Br + 2 e⁻", "note": "The methods disagree on the spin of RuBr2⁺: the sextet is lower in r²SCAN-D4, by up to 0.02 eV. The relaxed RuBr2⁺ is taken as the quartet in every method.", "ωB97M-V": 11.18, "PBE0-D3(BJ)": 11.29, "r²SCAN-D4": 11.42, "B2GP-PLYP-D3(BJ)": 11.31, "CCSD(T)": 11.29}], "agreement": {"margin": 0.05, "all methods": {"on_each_member's_sign": {"agree": 3, "disagree": 0}, "on_each_pair's_order": {"agree": 3, "disagree": 0}}, "PBE0-D3(BJ) against ωB97M-V": {"on_each_member's_sign": {"agree": 3, "disagree": 0}, "on_each_pair's_order": {"agree": 3, "disagree": 0}, "mean_difference": 0.117, "mean_absolute_difference_as_percent_of_the_mean_size": 1.0, "mean_absolute_difference_in_changes_between_members_as_percent_of_their_mean_size": 2.9}, "r²SCAN-D4 against ωB97M-V": {"on_each_member's_sign": {"agree": 3, "disagree": 0}, "on_each_pair's_order": {"agree": 3, "disagree": 0}, "mean_difference": 0.247, "mean_absolute_difference_as_percent_of_the_mean_size": 2.2, "mean_absolute_difference_in_changes_between_members_as_percent_of_their_mean_size": 2.9}, "B2GP-PLYP-D3(BJ) against ωB97M-V": {"on_each_member's_sign": {"agree": 3, "disagree": 0}, "on_each_pair's_order": {"agree": 3, "disagree": 0}, "mean_difference": 0.13, "mean_absolute_difference_as_percent_of_the_mean_size": 1.1, "mean_absolute_difference_in_changes_between_members_as_percent_of_their_mean_size": 0.0}, "CCSD(T) against ωB97M-V": {"on_each_member's_sign": {"agree": 3, "disagree": 0}, "on_each_pair's_order": {"agree": 3, "disagree": 0}, "mean_difference": 0.127, "mean_absolute_difference_as_percent_of_the_mean_size": 1.1, "mean_absolute_difference_in_changes_between_members_as_percent_of_their_mean_size": 8.8}}}, {"quantity": "the threshold at 0 K of dissociative attachment, with the electron on what remains, in eV", "methods_and_checks": ["A threshold is the least energy that an electron has to bring for the parts at rest, with no barrier or resonance calculated, and a negative one means that the step gives out energy. Single points in PySCF, in a triple-zeta basis with diffuse functions (quadruple zeta for CCSD(T)), on ωB97X-D3(BJ) structures, with a shared spin–orbit shift and, unless the value is vertical, zero-point energy. A member may never have been made. Each ion has the lowest form that any start reached. Other isomers weren't searched for, and may lie lower. Thresholds of attachment aren't checked against measurements."], "members": [{"member": "e⁻ + RuCl2Br → RuCl2⁻ + Br", "ωB97M-V": -1.0, "PBE0-D3(BJ)": -0.48, "r²SCAN-D4": -0.13, "B2GP-PLYP-D3(BJ)": -0.67, "CCSD(T)": -0.77}, {"member": "e⁻ + RuClBr2 → RuClBr⁻ + Br", "ωB97M-V": -1.07, "PBE0-D3(BJ)": -0.52, "r²SCAN-D4": -0.16, "B2GP-PLYP-D3(BJ)": -0.69, "CCSD(T)": -0.81}, {"member": "e⁻ + RuBr3 → RuBr2⁻ + Br", "ωB97M-V": -1.13, "PBE0-D3(BJ)": -0.57, "r²SCAN-D4": -0.19, "B2GP-PLYP-D3(BJ)": -0.7, "CCSD(T)": -0.85}], "agreement": {"margin": 0.05, "all methods": {"on_each_member's_sign": {"agree": 3, "disagree": 0}, "on_each_pair's_order": {"agree": 0, "disagree": 0, "too_close_to_tell": 3}}, "PBE0-D3(BJ) against ωB97M-V": {"on_each_member's_sign": {"agree": 3, "disagree": 0}, "on_each_pair's_order": {"agree": 1, "disagree": 0, "too_close_to_tell": 2}, "mean_difference": 0.543, "mean_absolute_difference_as_percent_of_the_mean_size": 50.9, "mean_absolute_difference_in_changes_between_members_as_percent_of_their_mean_size": 30.8}, "r²SCAN-D4 against ωB97M-V": {"on_each_member's_sign": {"agree": 3, "disagree": 0}, "on_each_pair's_order": {"agree": 1, "disagree": 0, "too_close_to_tell": 2}, "mean_difference": 0.907, "mean_absolute_difference_as_percent_of_the_mean_size": 85.0, "mean_absolute_difference_in_changes_between_members_as_percent_of_their_mean_size": 53.8}, "B2GP-PLYP-D3(BJ) against ωB97M-V": {"on_each_member's_sign": {"agree": 3, "disagree": 0}, "on_each_pair's_order": {"agree": 0, "disagree": 0, "too_close_to_tell": 3}, "mean_difference": 0.38, "mean_absolute_difference_as_percent_of_the_mean_size": 35.6, "mean_absolute_difference_in_changes_between_members_as_percent_of_their_mean_size": 76.9}, "CCSD(T) against ωB97M-V": {"on_each_member's_sign": {"agree": 3, "disagree": 0}, "on_each_pair's_order": {"agree": 1, "disagree": 0, "too_close_to_tell": 2}, "mean_difference": 0.257, "mean_absolute_difference_as_percent_of_the_mean_size": 24.1, "mean_absolute_difference_in_changes_between_members_as_percent_of_their_mean_size": 38.5}}}]}